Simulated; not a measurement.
{"material": "bilayer Sb", "family": "bilayers of layered halides, oxides and other crystals", "design": {"layer": "Sb"}, "joint": "bilayer Sb", "method": "Two layers in vacuum, at 0 K, with their atoms and lattice relaxed in r²SCAN+rVV10 (PAW, 500 eV, and 700 eV for the lattice). They are also pressed up to 1.2 Å closer and relaxed again, and the lower minimum is kept. Stiffnesses are those between the layers' centres of mass, with each plane of atoms free to move as a whole, and that for shear is the mean of two directions. The parted layers keep the joint's lattice. Where a crystal has two unlike gaps that alternate, only one is calculated. Band gaps are found on a k-mesh, where any spin–orbit shift is r²SCAN's, and any shift to HSE06 is interpolated from a mesh that may be coarser. Energies and forces have no spin–orbit coupling or dipole correction. No other stacking, magnetic order or charge-density wave is sought.", "check_against_measurements": {"summary": "The gap was compared with those of 43 bulk crystals (Crystallography Open Database), 36 of them with halogens outermost. On the 40 that gave a value it was 0.02 Å too wide on average, and 0.11 Å off in a change between two of them, against 1.0 Å for predicting none. Only three had gaps under 2 Å, which came out about 0.16 Å too narrow, and without them the error is 0.09 Å against 0.46. All but one had at most 8 atoms in a layer's cell, as only half of the list does. The comparison leaves out hydroxides, which are unchecked, and five layers with pnictogens outermost that had been compared earlier, one of which was 1.1 Å wider than its bulk crystal. The stiffnesses were compared with 13 crystals' each, nearly all from a bulk crystal's elastic constants or vibrations, which needn't be a bilayer's. A change in the shear stiffness was off by a factor of 2.3, against 2.7 for predicting none, and one in the normal stiffness by a factor of 2.6, which is no better than predicting none. Without that same pnictogen the factors are 1.5 and 1.9. The work of separation is unchecked.", "properties": {"gap between the layers": {"bar": "met", "least_change_taken_as_resolved": "0.35 Å"}}, "failed": {"normal stiffness": "an error in a change of 0.96 in the logarithm, against a bar of 0.25 and 0.88 for predicting no change"}}, "start": "The layers began as they lie in a measured crystal, of space group 166 (the Crystallography Open Database's entry 9009655; Schiferl and Barrett, Journal of Applied Crystallography, 1969). Their gap began at 2.25 Å. Once relaxed, they were pressed 1.0 Å closer and relaxed again, which led to the same energy, within 0.002 J/m².", "spins": "The calculation has no spin polarisation.", "k_mesh": [15, 15], "values": {"normal_stiffness_GPa_per_nm": 74.5, "breathing_mode_per_cm": 39.8, "breathing_mode_share_of_rigid_motion": 1.0, "shear_stiffness_GPa_per_nm": 79.0, "shear_modes_per_cm": [41.0, 41.0], "gap_between_outermost_nuclei_angstrom": 2.434, "nearest_atoms": "Sb–Sb", "nearest_distance_angstrom": 3.43, "work_of_separation_J_per_m2": 0.349, "rigid_pull_angstrom_and_J_per_m2": [[-0.3595, 0.0842], [-0.1795, 0.0162], [0.0005, 0.0], [0.1805, 0.0094], [0.3605, 0.0287], [0.5405, 0.0504], [0.7205, 0.0721], [0.9005, 0.0934], [1.0805, 0.1141]], "one_layer_as_it_lies_in_the_joint": {"method": "HSE06 plus r²SCAN's spin–orbit shift", "band_gap_eV": 1.83}, "bilayer": {"method": "HSE06 plus r²SCAN's spin–orbit shift", "band_gap_eV": 0.42}}, "structure_before_relaxing": {"lattice_angstrom": [[4.308, 0.0, 0.0], [-2.154, 3.7308, 0.0], [0.0, 0.0, 19.44]], "symbols": ["Sb", "Sb", "Sb", "Sb"], "positions_angstrom": [[0.0, 0.0, 8.594], [2.154, 1.244, 7.088], [2.154, 1.244, 12.352], [0.0, 2.487, 10.846]], "layer": [0, 0, 1, 1]}, "structure": {"lattice_angstrom": [[4.195, 0.0, 0.0], [-2.0975, 3.6329, 0.0], [0.0, 0.0, 21.6]], "symbols": ["Sb", "Sb", "Sb", "Sb"], "positions_angstrom": [[0.0, 0.0, 9.583], [2.097, 1.211, 8.021], [2.097, 1.211, 13.578], [0.0, 2.422, 12.017]], "layer": [0, 0, 1, 1]}, "run_times": ["r²SCAN+rVV10 relaxation of the lattice in the DFT code, 2 runs (4 atoms): 216 to 325 s each on 4 vCPUs (Intel Xeon).", "r²SCAN+rVV10 relaxation, 3 runs (2 to 4 atoms): 27 to 58 s each on 4 vCPUs (Intel Xeon).", "r²SCAN+rVV10 single points, 6 runs (4 atoms): 67 to 443 s each on 4 vCPUs (Intel Xeon).", "r²SCAN+rVV10 band edges, 4 runs (2 to 4 atoms): 3 to 9 s each on 16 vCPUs (AMD EPYC, Intel Xeon).", "r²SCAN spin–orbit band edges, 2 runs (2 to 4 atoms): 17 to 18 s each on 16 vCPUs (AMD EPYC, Intel Xeon).", "HSE06 band edges, 2 runs (2 to 4 atoms): 13 s each on 16 vCPUs (AMD EPYC)."]}